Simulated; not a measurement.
{"formula": "CrVO3", "space_group": "P1", "property": "effective masses", "method": {"name": "r²SCAN+U without spin–orbit coupling or phonons, as the bare bands' conductivity masses, averaged over each edge's carriers at 300 K", "program": "The DFT code and BoltzTraP2 26.3.1"}, "notes": ["A carrier's mass is the harmonic mean over directions.", "The distance to the next band is the least at one k-point, among the states within 0.1 eV of the edge.", "The moments are held in their order, which a real crystal may have lost at 300 K. Another order, even of nearly the same energy, can halve or double a heavy mass.", "Values are capped at 50 mₑ. A heavier mass is only rough, and the interpolation's noise can make it far too light.", "These masses can depend strongly on the U, and with the same U two codes differed by a quarter in one of our tests. Real carriers in such a crystal may hop as small polarons, which are left out.", "The remaining notes are on the crystal's structure and ground state.", "In our tests on oxides, the gap in r²SCAN with a U missed measured ones by 0.5 eV on average, and was about as often too wide as too narrow.", "r²SCAN+U can choose the wrong magnetic order, or give one to a crystal that really has none."], "caution": "Some of these results are doubtful; see the notes after them.", "structure": {"cell": {"a": 4.988, "b": 5.416, "c": 7.406, "alpha": 83.29, "beta": 90.02, "gamma": 89.87}, "sites": [["Cr", "1a", 0, 0, 0], ["Cr", "1a", -0.002, 0.6077, 0.8037], ["Cr", "1a", 0.4995, 0.1074, 0.3019], ["Cr", "1a", 0.4994, 0.4963, 0.9992], ["V", "1a", 0.5001, 0.1006, 0.8044], ["V", "1a", 0.5, 0.5037, 0.5012], ["V", "1a", 1.0054, 1.005, 0.4996], ["V", "1a", 1.0021, 0.6049, 0.297], ["O", "1a", 0.1578, 0.957, 0.2439], ["O", "1a", 0.1498, 0.6494, 0.5541], ["O", "1a", 0.1928, 0.3041, 0.9017], ["O", "1a", 0.3035, 0.8, 0.9026], ["O", "1a", 0.3463, 0.4536, 0.2463], ["O", "1a", 0.3505, 0.1454, 0.5537], ["O", "1a", 0.6534, 0.1506, 0.0562], ["O", "1a", 0.6515, 0.4577, 0.7502], ["O", "1a", 0.6955, 0.8032, 0.4007], ["O", "1a", 0.8043, 0.2998, 0.3994], ["O", "1a", 0.8443, 0.6512, 0.0518], ["O", "1a", 0.85, 0.9554, 0.7522]], "relaxed_in": "r²SCAN+U (U = 1 eV on Cr and 1 eV on V)", "starting_structure": "a calculated one from the Materials Project"}, "values": {"electron_mass_mₑ": 25, "electron_masses_by_direction_mₑ": {"at 23° from the normal to the bc plane": 16, "at 25° from b": 28, "at 10° from the normal to the ab plane": 39}, "electron_density_of_states_mass_mₑ": 14, "effective_density_of_conduction_states_at_300_K_per_cm3": 1.3e+21, "distance_to_the_next_conduction_band_of_its_spin_eV": 0.13, "hole_mass_mₑ": 26, "hole_masses_by_direction_mₑ": {"along a": 10, "at 31° from the normal to the ab plane": "over 50", "at 31° from b": "over 50"}, "hole_density_of_states_mass_mₑ": 15, "effective_density_of_valence_states_at_300_K_per_cm3": 1.5e+21, "distance_to_the_next_valence_band_of_its_spin_eV": 0.05}, "ground_state": {"method": "r²SCAN+U", "program": "dft", "energy_above_hull_meV_per_atom": 7, "magnetic_order": "antiferromagnetic"}, "notes_on_the_results": {"notes": ["Holes: 10.0 mₑ along a, 78 at 31° from the normal to the ab plane and 440 at 31° from b, with a harmonic mean of 26.1. Their density-of-states mass, with all bands and valleys, is 15.4 mₑ. At the edge's own wavevector, the next band of its spin lies 0.07 eV lower. Among the states within 0.1 eV of the edge, that vertical distance falls to about 0.05 eV.", "The gap of these bands, 1.08 eV, is well under HSE06's, 2.54, but HSE06 can overstate the gaps of such compounds, so either may be the nearer.", "The magnetic cell is twice as large as the crystal's primitive cell. That folds the bands, so the next band can be the same one, brought from another wavevector."], "on_the_method": {"known_error": "We have no test on magnets or on bands as narrow as its electrons' and holes', whose masses depend strongly on the functional and the U, and whose real carriers often hop as small polarons."}}, "run_times": {"this_property": ["r²SCAN+U single point with band energies, 5 runs (40 atoms, 96 k-points, spin-polarised): from 1.9 min (bands at 2 k-points) to 12 min (bands at 152 k-points) on 16 vCPUs (AMD EPYC), summing to 32 min.", "BoltzTraP2, band interpolation and Boltzmann transport (40 atoms, 18 bands, 187 irreducible k-points): 5 s on 4 vCPUs (AMD EPYC).", "Together these used 8.5 vCPU-hours."]}}